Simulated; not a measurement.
{"formula": "TiIr", "space_group": "Cmcm", "property": "Mössbauer parameters", "of": {"nucleus": "193Ir"}, "method": {"name": "r²SCAN", "program": "dft", "known_error": "These runs use's own PAW data, which differ from the ground state's."}, "notes": ["Spin–orbit coupling is left out, which can move the gradients at and beside Ir. In our tests it moved some heavy elements' by next to nothing, and Bi's in Bi₂Se₃ by over half."], "structure": {"cell": {"a": 3.008, "b": 18.898, "c": 4.302}, "sites": [["Ti", "4c", 0, 0.0596, 0.25], ["Ti", "4c", 0, 0.8028, 0.25], ["Ir", "4c", 0, 0.4428, 0.25], ["Ir", "4c", 0, 0.6687, 0.25]], "relaxed_in": "r²SCAN", "starting_structure": "a guess, made by putting other elements into another crystal's structure, and relaxing or resizing it with learned potentials"}, "values": {"sites": {"Ir1": {"isomer_shift_mm_per_s": 1.13, "quadrupole_splitting_mm_per_s": -1.05, "Vzz_1e21_V_per_m2": -6.7, "asymmetry": 0.28, "Vzz_axis": "along b"}, "Ir2": {"isomer_shift_mm_per_s": 1.92, "quadrupole_splitting_mm_per_s": -1.19, "Vzz_1e21_V_per_m2": -7.22, "asymmetry": 0.67, "Vzz_axis": "along c"}}, "mean_isomer_shift_mm_per_s": 1.52}, "ground_state": {"method": "r²SCAN", "program": "dft", "energy_above_hull_meV_per_atom": 9, "magnetic_order": "none"}, "notes_on_the_results": {"notes": ["The parameters are for atoms at rest. Velocities are for the γ ray of 73 keV. The splitting has the sign of eQVzz, for the ground level's tabulated quadrupole moment Q of +751 mb (Stone, IAEA, INDC(NDS)-0833, 2021). A site's number counts its element's sites in the structure's order.", "By Löwdin's projections in the DFT code, Ir1's d orbitals hold 7.99 electrons, and dxy + dx²−y² − (dxz + dyz)/2 − dz² is −0.06, with z along the axis of Vzz; Ir2's d orbitals hold 8.00 electrons, and dxy + dx²−y² − (dxz + dyz)/2 − dz² is 0.00, with z along the axis of Vzz. These counts move charge from anions to cations, so they compare only between sites with like neighbours, and to about 0.03 electron. A positive imbalance makes Vzz more positive, but uneven p orbitals, which aren't counted, often outweigh it.", "The isomer shift is against Ir metal, from the density at the nucleus by a straight line that is fitted to the measured shifts of 7 sites. So few sites make the known error itself unsure, and five of them are complex ions, which we calculated in salts of our own choice.", "The remaining notes are on the crystal's structure and ground state.", "The crystal lies 9 meV per atom above another structure of this formula, one from OQMD in space group Cmmm."]}, "run_times": {"this_property": ["r²SCAN single point with electric field gradients (8 atoms, 3,600 k-points): 3.3 min on 4 vCPUs (Intel Xeon).", "r²SCAN single point with electric field gradients on a coarser k-mesh as a check (8 atoms, 1,800 k-points): 74 s on 4 vCPUs (Intel Xeon).", "r²SCAN single point (8 atoms, 720 k-points): 45 s on 4 vCPUs (Intel Xeon).", "Together these used 21 vCPU-minutes."]}}